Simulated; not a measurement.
{"formula": "SrY2TiN4", "space_group": "Cmcm", "property": "effective masses", "method": {"name": "r²SCAN without spin–orbit coupling or phonons, as the bare bands' conductivity masses, averaged over each edge's carriers at 300 K", "program": "The DFT code and BoltzTraP2 26.3.1", "known_error": "In our tests against HSE06 with spin–orbit coupling, r²SCAN's mean masses were 8% off for the electrons of 12 semiconductors and 13% off for the holes of nine, which were mostly too light."}, "notes": ["A carrier's mass is the harmonic mean over directions.", "The distance to the next band is the least at one k-point, among the states within 0.1 eV of the edge.", "Coordinates of k are in the reciprocal axes of the conventional cell.", "The remaining notes are on the crystal's structure and ground state.", "The gap in r²SCAN is typically 20 to 30% too narrow, by our tests."], "values": {"electron_mass_mₑ": 0.48, "electron_masses_by_direction_mₑ": {"along c": 0.44, "along b": 0.44, "along a": 0.57}, "electron_density_of_states_mass_mₑ": 0.97, "effective_density_of_conduction_states_at_300_K_per_cm3": 2.4e+19, "conduction_bottom_at": "zone-boundary point k = (0.5, 0.5, 0)", "distance_to_the_next_conduction_band_eV": 0.53, "hole_mass_mₑ": 0.81, "hole_masses_by_direction_mₑ": {"along c": 0.56, "along b": 0.77, "along a": 1.6}, "hole_density_of_states_mass_mₑ": 0.88, "effective_density_of_valence_states_at_300_K_per_cm3": 2.1e+19, "valence_top_at": "Γ", "distance_to_the_next_valence_band_eV": 0.35}, "structure": {"cell": {"a": 3.462, "b": 11.939, "c": 11.866}, "sites": [["Sr", "4c", 0, 0.1016, 0.25], ["Y", "8f", 0, 0.3708, 0.0381], ["Ti", "4c", 0, 0.8324, 0.25], ["N", "4a", 0, 0, 0], ["N", "4c", 0, 0.4155, 0.25], ["N", "8f", 0, 0.2576, 0.6214]], "relaxed_in": "r²SCAN", "starting_structure": "a calculated one from the Alexandria database"}, "ground_state": {"method": "r²SCAN", "program": "dft", "energy_above_hull_meV_per_atom": 83, "magnetic_order": "none"}, "run_times": {"this_property": ["r²SCAN single point with band energies, 6 runs (16 atoms, 48 k-points): from 8 s (bands at 54 k-points) to 21 s (bands at 247 k-points) on 16 vCPUs (AMD EPYC), summing to 82 s.", "BoltzTraP2, band interpolation and Boltzmann transport (16 atoms, 5 bands, 740 irreducible k-points): 21 s on 4 vCPUs (AMD EPYC).", "Together these used 23 vCPU-minutes."]}}